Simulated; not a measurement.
{"formula": "InCrTe2", "space_group": "R3m", "property": "magnetocrystalline anisotropy and orbital moments", "method": {"name": "r²SCAN with spin–orbit coupling, in the projected form, by second variation, summed by tetrahedra", "program": "dft", "known_error": "On 20 ferromagnetic metals in our tests, given their measured structures and orders, it had the measured easy direction for 16 and the anisotropy constant within a factor of two for 10, but another order can reverse its sign. r²SCAN has no unique form for spins that can tilt. On 60 random magnets with small cells, in the DFT code but with smearing, older PAW data and coarser k-meshes, the spin–orbit part in its multicollinear form, which we trust less, differed from the projected form's by a median of 21%, and had the other sign for 6. In the projected form, second variation came within 10% of self-consistent runs for 56 of the 58 of those that had both."}, "notes": ["The anisotropy is for 0 K, and includes the dipolar energy. We haven't tested the orbital moments against measurements.", "An element's sites are numbered as they come in the structure.", "The remaining notes are on the crystal's structure and ground state.", "r²SCAN+rVV10 can give a metal moments that are too large, or that the real one lacks, and can choose the wrong order.", "r²SCAN puts the magnetic metals Cr, Fe and Co too low in energy beside many of their compounds, so this crystal's energy above the hull may be too high."], "values": {"anisotropy_constant_MJ_per_m3": 0.77, "anisotropy_energy_meV_per_magnetic_atom": 0.52, "easy_axis": "c", "direction_is_clear_of_the_k_point_error": true, "orbital_moments_μB": {"spins along c": {"In": -0.004, "Cr": 0.028, "Te1": 0.023, "Te2": 0.018}, "spins along a": {"In": 0.0, "Cr": 0.016, "Te1": 0.017, "Te2": 0.013}}}, "structure": {"cell": {"a": 4.059, "c": 22.844}, "sites": [["In", "3a", 0, 0, 0], ["Cr", "3a", 0, 0, 0.1657], ["Te", "3a", 0, 0, 0.5628], ["Te", "3a", 0, 0, 0.7658]], "relaxed_in": "r²SCAN+rVV10", "starting_structure": "a calculated one from the Alexandria database"}, "ground_state": {"method": "r²SCAN+rVV10", "program": "dft", "energy_above_hull_meV_per_atom": 62, "magnetic_order": "antiferromagnetic"}, "notes_on_the_results": {"notes": ["In the calculated order, spins are parallel out to 7.03 Å, and opposed in all of the Cr–Cr pairs at 7.97 Å and in none at 8.12 Å. The real crystal's pattern can be another.", "Spin–orbit coupling is added to the collinear state by second variation. In r²SCAN the spin moments within atomic spheres are Cr ±3.35, Te1 ±0.13, Te2 ±0.11 μB.", "The easy axis is c. Spins at right angles to it, along a, cost 0.52 meV per magnetic atom more, so K = 0.77 MJ/m³, to within about 0.04 from the k-points and how they are summed.", "In meV per magnetic atom, the energy along a less that along c is made of +0.60 from spin–orbit coupling in second variation with smearing, +0.00 from removing the smearing and −0.08 from the dipolar fields between the atoms (without a sample's shape). Half the change in each element's spin–orbit energy is In −0.11, Cr +0.00, Te +0.65. That splits what two elements cause together equally between them, and would add up to the first part if second order were exact.", "Orbital moments are means over a site's atoms, projected on orthogonalised (Löwdin) atomic orbitals, in second variation, and positive where parallel to the atom's spin.", "The dipolar part is summed over the spin density of the run without spin–orbit coupling. It leaves out each atom's field on itself, taking an atom to be all the points that lie nearest to it.", "In its projected form, r²SCAN sees the spin density only along the direction that is being tested, so a tilt of the spins away from that direction has no exchange field.", "The finest k-mesh has 5,292 points. The directions' energies are summed on it by tetrahedra, which have no smearing but converge more slowly with the k-mesh. The density, the spin and orbital moments and the elements' shares have a Gaussian smearing of 0.1 eV. The PAW data and the cutoff, of 528 eV, are the defaults of the DFT code."]}, "run_times": {"this_property": ["r²SCAN single point (8 atoms, 196 k-points, spin-polarised): 22 s on 4 vCPUs (Intel Xeon).", "NumPy and SciPy, dipolar sum over the spin density: 4 s on 4 vCPUs (Intel Xeon).", "r²SCAN single point with force-theorem magnetic anisotropy, continued from the converged state, 3 runs (8 atoms, 196 k-points, spin-polarised): from 78 s to 8.5 min (5,292-point k-mesh for the non-self-consistent bands) on 4 vCPUs (Intel Xeon), summing to 14 min.", "Together these used 59 vCPU-minutes."]}}